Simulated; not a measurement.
{"formula": "YSb", "space_group": "Pm-3m", "property": "orbital make-up of the electronic states", "method": {"name": "r²SCAN+rVV10, with Löwdin's projections of the states", "program": "our DFT code", "known_error": "In our tests on 61 crystals, our DFT code and VASP agreed within 0.05 eV on a centre and 1 point on a share nine times in ten, but another choice of orbitals often changes a share by 10 to 60% of itself, and typically moves a centre by 0.1 eV, or by 0.3 for an early metal's d and 0.7 for a metal's p."}, "notes": ["Our DFT code projects the states on free atoms' orbitals, made orthogonal by Löwdin's method, and our own script averages over energy, so counts and shares are approximate.", "A shell's centre is the mean energy of the middle 80% of its filled states, over all its element's atoms, and its marks are the means around their 10% and 90% points. Its count includes its share of the bonds, so a formally empty shell has one too.", "Energies are from the Fermi level, and states are counted down to −17 eV. A shell may have gaps between its marks, so its centre is a mean and needn't be a level. Weight in a distant band can pull a mark far out, and the centre too.", "Densities of states are of both spins, and are converged to about 5%, except beside narrow peaks and in dips. Those at the Fermi level are averaged over about 0.1 eV, so beside a steep edge they take in its tail.", "The rest of the states lies in shells that aren't named, such as most elements' outer s, or in no orbital, as between the atoms. Most metals' empty p shells aren't projected on, so their neighbours' counts and shares take in part of that weight.", "The d shell of Y is wide enough to take in part of the neighbours' states, so its weight in the filled states and at the Fermi level can be too high.", "These states are calculated without spin–orbit coupling, which would split Sb 5p."], "structure": {"cell": {"a": 3.785}, "sites": [["Y", "1a", 0, 0, 0], ["Sb", "1b", 0.5, 0.5, 0.5]], "relaxed_in": "r²SCAN+rVV10", "starting_structure": "a calculated one from the Open Quantum Materials Database"}, "values": {"filled_shells": {"Y 4d": {"electrons_per_atom": 2.0, "centre_eV": null, "lower_mark_eV": null, "upper_mark_eV": -0.4}, "Sb 5s": {"electrons_per_atom": 1.6, "centre_eV": -9.41, "lower_mark_eV": -10.3, "upper_mark_eV": -5.9}, "Sb 5p": {"electrons_per_atom": 3.8, "centre_eV": -2.64, "lower_mark_eV": -4.4, "upper_mark_eV": -0.6}}, "states_at_the_fermi_level_per_eV_per_atom": 0.52, "mean_states_per_eV_per_atom_in_ranges_from_the_fermi_level": {"−1.5 to 0 eV": 0.64, "−0.3 to 0 eV": 0.47, "0 to 0.3 eV": 0.75, "0 to 1.5 eV": 0.7}, "shares_at_the_fermi_level_percent": {"Y 4d": 58, "Sb 5p": 33, "Sb 5s": 1, "the rest": 8}, "states_at_the_fermi_level_per_eV_per_atom_of_its_element": {"Y 4d": 0.61, "Sb 5s": 0.013, "Sb 5p": 0.34}}, "ground_state": {"method": "r²SCAN+rVV10", "program": "our DFT code", "energy_above_hull_meV_per_atom": 438, "magnetic_order": "none"}, "notes_on_the_results": {"notes": ["Part of Y 4d lies far down, among the s bands, which pull its lower mark down to −8.0 eV, and can pull its centre too, which comes out at −2.63 eV, so neither is given as a value.", "Within 1.5 eV of the Fermi level the density of states, per eV and atom and averaged over about 0.1 eV, is highest (1.47) at +0.35 eV. It stays above half of that from +0.18 to +0.72 eV. Within 1.5 eV of the Fermi level it is lowest (0.26) at +1.25 eV.", "The remaining notes are on the crystal's structure and ground state.", "The crystal lies 438 meV per atom above another structure of this formula, a measured one (COD 1539216) in space group Fm-3m."]}, "run_times": {"this_property": ["Our DFT code, r²SCAN+rVV10 single point with density of states (2 atoms, 9×9×9 k-mesh, 17×17×17 k-mesh for the density of states): 6 s on 4 vCPUs (AMD EPYC)."]}}